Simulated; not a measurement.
{"formula": "Sc6InS3", "space_group": "P2_1/m", "property": "Bader charges", "method": {"name": "r²SCAN, with Bader's analysis of the density", "program": "our DFT code", "known_error": "In our tests on over 100 crystals, our DFT code's and VASP's mean charges of an element differed by 0.01 e in the median, and by about 0.3 e at most, in perchlorates, where our DFT code's match a calculation with all the electrons."}, "notes": ["Sites are numbered by element in the order of the structure's list, and are given only where an element's atoms differ by 0.05 e or more.", "A Bader charge is not an oxidation state: in a salt it's usually smaller, and in an alloy it also counts how the atoms share the space.", "Our own script averages the atoms' charges, and gives any maximum of the density on a bond between two like atoms of a non-metal or metalloid to those atoms.", "Electrons between the atoms, as in an electride, count as an atom's unless the density has a maximum there."], "caution": "The crystal's structure or ground state is in some doubt; see the notes after the results.", "structure": {"cell": {"a": 10.609, "b": 3.551, "c": 11.287, "beta": 103.66}, "sites": [["Sc", "2e", 0.0284, 0.25, 0.1386], ["Sc", "2e", 0.1997, 0.25, 0.7455], ["Sc", "2e", 0.3153, 0.25, 0.2751], ["Sc", "2e", 0.4169, 0.25, 0.594], ["Sc", "2e", 0.6845, 0.25, 0.9668], ["Sc", "2e", 0.8733, 0.25, 0.5413], ["In", "2e", 0.551, 0.25, 0.1765], ["S", "2e", 0.1378, 0.25, 0.9531], ["S", "2e", 0.6458, 0.25, 0.5657], ["S", "2e", 0.9673, 0.25, 0.3497]], "relaxed_in": "r²SCAN", "starting_structure": "a calculated one from the Alexandria database"}, "values": {"mean_charges_e": {"Sc": 1.22, "In": -1.89, "S": -1.81}, "charges_of_unlike_sites_e": {"Sc1": 1.22, "Sc2": 1.27, "Sc3": 0.98, "Sc4": 1.24, "Sc5": 1.2, "Sc6": 1.41}, "mean_basin_volumes_Å3": {"Sc": 15.1, "In": 39.2, "S": 25.6}}, "ground_state": {"method": "r²SCAN", "program": "our DFT code", "energy_above_hull_meV_per_atom": 94, "magnetic_order": "antiferromagnetic", "kind_of_order_is_decided_in_this_method": false}, "notes_on_the_results": {"notes": ["The remaining notes are on the crystal's structure and ground state.", "The magnetic order is undecided, since the lowest states are too close to rank with confidence. DFT often gives a metal weak moments that the real one lacks, so this one's may not be real."]}, "run_times": {"this_property": ["Our DFT code, r²SCAN single point with Bader charges (40 atoms, 112 k-points, spin-polarised): 3.6 min on 16 vCPUs (AMD EPYC)."]}}